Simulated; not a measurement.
{"material": "amorphous SiO₂/largely crystalline HfO₂ with an oxide layer of 75% Be and 25% Ti", "family": "dipole layers between amorphous silica and largely crystalline hafnia", "design": {"dopant": "Ti", "codopant": "Be", "share": 75}, "added_cations_1e14_per_cm2": {"Be": 5.44, "Ti": 1.81}, "method": "Learned potentials made this structure. NEP89 quenched the two films, and PET-MAD relaxed them, and then, with every mass set to 25 u, melted the middle of the stack at 5000 K, held it at 3200 K for 4.5 ps, cooled it to 1400 K in 9 ps and then to 100 K, and relaxed it. r²SCAN at 500 eV (PAW, Γ point, dipole correction) then relaxed it for up to 12 steps, towards 0.12 eV/Å. Atoms tagged 0 stayed where the potentials put them, and those tagged 2 moved as one body. The undoped stacks' and crystalline oxides' values were calculated beforehand in the DFT code, with the same PAW files. A threshold shift is the vacuum step of a blank, which is the same stack with a layer of HfO₂, less this stack's.", "check_against_measurements": "This method missed its check: for six elements, differences between mean shifts were 0.32 V off, where 0.25 was allowed and predicting no change gives 0.44. That supports a large change's direction, and not its size. The other quantities are unchecked. No measured shift was compared for Be. Measured with Ti alone, in other stacks: about +0.25 V for 1 nm of its oxide (Maeng et al., Applied Physics Letters 96, 082905, 2010).", "limits": "There is no silicon channel, gate metal or fixed charge, and the layer was put at the interface by hand. The potentials have no explicit long-range electrostatics. PET-MAD's energies favour large dipoles more than r²SCAN's do, so it probably exaggerates differences between layers. The slab's free faces can set its gap. The melt's height is fixed by an assumed volume for each oxide, which the added thickness mostly repeats.", "note": "This is one small glass. Its step scatters from glass to glass by 0.6 to 1.2 V, depending on the layer, so only the mean of many is a prediction. A state's shares are as the DFT code divides it among the atoms, and another division would give other shares.", "zero_of_the_shifts": "The blank only adds HfO₂ to HfO₂, which should shift nothing, yet its vacuum step lies 0.26 ± 0.05 V from that of the stack with no layer, for an unknown cause. So the zero of these shifts is unsure by about that much, and those from the blank were mostly more negative than the measured ones.", "threshold_shift_of_all_cells_V": {"mean": 0.125, "standard_error": 0.074, "cells": 128, "mean_from_the_stack_with_no_layer": 0.389}, "r2SCAN": {"vacuum_step_hafnia_less_silica_eV": -1.694, "slab_gap_eV": 4.096, "highest_filled_state_shares": {"O": 0.95, "Si": 0.04, "Hf": 0.0, "Be": 0.0, "Ti": 0.0}, "lowest_empty_state_shares": {"O": 0.23, "Si": 0.0, "Hf": 0.08, "Be": 0.0, "Ti": 0.69}, "threshold_shift_V": 0.312, "largest_force_left_eV_per_angstrom": 0.095, "dopants": {"Be": {"effective_coordination_number": 3.76, "oxygen_bond_angstrom": 1.645, "share_of_its_oxygens_on_Si": 0.53, "share_of_its_oxygens_on_Hf": 0.71}, "Ti": {"effective_coordination_number": 3.96, "oxygen_bond_angstrom": 1.834, "share_of_its_oxygens_on_Si": 0.11, "share_of_its_oxygens_on_Hf": 0.89}}, "Si_O_Si_bridges": 42, "oxygens_on_one_Si": 13, "O_O_bonds": 0}, "structure_from_the_learned_potentials": {"cell_angstrom": [10.5, 10.5, 28.0], "elements": "O O O O O O O O Si O Si O O O Si O Si O O Si O Si O O Si Si Si O O O Si O O O Si O Si O O O Si O O O O O O O O Si Si Si Si O Si O O O O Si O O Si O Si O Si O O O Si Si Hf O O Hf Hf O O O O Hf O O O O O Hf O Hf O O O O Hf O O Hf O Hf O Hf O O O O O O Hf O O O O Hf Hf Hf O Hf O O Hf O O O Hf O Hf O O O Hf Hf O O Hf O Hf O O O Hf O Hf O O Be O Be O Ti O O Be O O Be O O Ti Be O Be", "tags": "001010101101101100101000000111100101010101101000101000101111001110101011212122221212212111121121211212122211222212112122112122122122112111121211111111111111111111", "positions_angstrom": [[5.346, 7.885, 5.578], [6.791, 5.822, 5.979], [5.147, 6.66, 12.293], [0.037, 2.566, 6.794], [4.376, 3.992, 12.384], [3.437, 4.273, 8.213], [6.458, 2.672, 11.666], [1.665, 0.792, 5.826], [3.884, 7.054, 11.297], [6.597, 0.171, 10.464], [1.586, 2.216, 6.588], [7.464, 4.587, 10.16], [9.133, 10.138, 9.918], [2.336, 8.826, 7.324], [7.899, 0.633, 9.594], [1.538, 3.307, 9.93], [7.77, 0.373, 6.427], [4.191, 5.452, 5.954], [1.396, 9.139, 17.118], [1.474, 7.513, 7.801], [4.424, 1.301, 12.51], [8.383, 5.905, 6.248], [7.542, 0.557, 8.022], [5.347, 9.317, 7.774], [9.937, 8.491, 6.038], [5.214, 8.133, 8.889], [2.143, 9.734, 5.963], [9.459, 3.569, 11.631], [7.214, 4.818, 12.83], [3.98, 7.94, 9.935], [0.002, 0.624, 12.726], [5.153, 6.782, 7.974], [8.458, 3.424, 8.114], [1.376, 3.823, 12.448], [2.932, 2.97, 9.028], [2.976, 7.914, 12.391], [5.375, 6.476, 6.377], [8.0, 8.91, 11.961], [8.534, 5.994, 7.873], [0.042, 9.576, 12.164], [9.028, 3.075, 6.616], [5.551, 9.41, 12.496], [9.988, 5.189, 9.672], [8.937, 9.77, 6.128], [9.618, 7.694, 10.383], [9.098, 7.178, 5.502], [3.725, 9.862, 5.522], [1.899, 6.135, 7.021], [8.303, 2.065, 10.13], [8.52, 4.809, 8.984], [6.606, 9.254, 11.249], [2.922, 4.879, 6.782], [5.168, 9.394, 6.146], [10.449, 7.977, 7.493], [8.31, 4.749, 13.993], [0.84, 8.941, 5.259], [6.406, 8.205, 10.001], [0.503, 1.476, 11.434], [8.948, 0.89, 13.117], [0.547, 3.07, 11.234], [6.382, 10.398, 5.713], [2.355, 1.893, 7.974], [9.388, 9.082, 11.129], [4.087, 2.541, 10.131], [4.999, 0.156, 13.506], [8.192, 1.866, 5.919], [4.834, 2.615, 11.622], [2.261, 3.598, 5.99], [1.41, 7.084, 9.368], [8.988, 4.465, 5.764], [0.187, 6.512, 10.304], [7.87, 3.297, 11.113], [3.848, 2.423, 22.316], [9.853, 5.318, 13.998], [2.558, 4.176, 22.686], [7.92, 9.488, 18.622], [1.182, 4.175, 21.216], [0.06, 9.425, 20.919], [7.84, 5.918, 20.725], [7.834, 9.42, 20.725], [8.747, 6.039, 17.857], [3.844, 9.423, 22.316], [7.132, 1.99, 16.768], [5.313, 5.924, 20.918], [4.998, 7.673, 22.737], [4.237, 1.996, 18.023], [2.586, 9.423, 20.733], [8.045, 1.38, 14.807], [1.472, 1.729, 16.795], [2.434, 2.496, 18.461], [1.596, 0.623, 19.039], [7.804, 7.672, 22.677], [6.693, 9.505, 17.054], [6.042, 6.032, 17.17], [1.181, 7.676, 21.218], [1.43, 4.154, 19.143], [2.553, 0.673, 22.687], [2.69, 9.204, 18.629], [3.727, 7.405, 18.491], [3.85, 5.923, 22.314], [6.054, 7.666, 15.199], [6.433, 4.174, 21.211], [6.08, 0.758, 14.592], [10.245, 7.676, 22.741], [5.0, 4.174, 22.738], [2.556, 7.676, 22.689], [0.974, 1.092, 13.947], [3.189, 4.593, 17.34], [9.093, 9.423, 22.308], [2.59, 5.927, 20.732], [0.062, 2.425, 20.92], [5.309, 9.425, 20.921], [6.574, 0.714, 19.025], [9.094, 2.424, 22.309], [4.415, 7.784, 14.051], [9.812, 5.042, 16.354], [4.996, 0.674, 22.74], [5.567, 0.789, 17.218], [7.803, 0.676, 22.674], [10.243, 0.674, 22.738], [3.29, 4.995, 15.356], [8.54, 3.24, 14.575], [7.806, 4.176, 22.686], [6.67, 7.757, 19.03], [6.426, 0.675, 21.208], [7.836, 2.432, 20.725], [0.104, 0.185, 17.352], [0.065, 5.926, 20.925], [10.247, 4.172, 22.74], [1.25, 7.713, 19.145], [1.179, 0.675, 21.216], [9.094, 5.922, 22.311], [9.161, 0.738, 18.69], [0.728, 6.358, 17.133], [6.428, 7.675, 21.208], [3.287, 2.972, 14.92], [5.257, 7.91, 17.097], [2.311, 5.666, 13.643], [9.59, 8.795, 17.858], [2.588, 2.421, 20.734], [2.246, 5.921, 18.502], [5.31, 2.425, 20.92], [8.055, 2.493, 18.497], [4.21, 9.748, 17.476], [0.602, 6.29, 11.873], [0.608, 5.152, 13.076], [9.43, 3.477, 17.512], [5.585, 5.134, 12.979], [6.86, 4.109, 19.075], [1.617, 2.447, 15.051], [1.036, 4.096, 15.556], [4.016, 9.731, 14.39], [6.367, 6.04, 15.537], [5.165, 5.325, 14.574], [9.402, 0.486, 15.876], [0.4, 7.886, 17.713], [3.612, 7.112, 15.781], [2.962, 5.741, 11.183], [7.235, 5.899, 18.622], [2.876, 4.61, 12.298], [7.875, 5.532, 15.374], [2.013, 6.675, 12.419]]}, "structure_after_r2SCAN": {"cell_angstrom": [10.5, 10.5, 28.0], "elements": "O O O O O O O O Si O Si O O O Si O Si O O Si O Si O O Si Si Si O O O Si O O O Si O Si O O O Si O O O O O O O O Si Si Si Si O Si O O O O Si O O Si O Si O Si O O O Si Si Hf O O Hf Hf O O O O Hf O O O O O Hf O Hf O O O O Hf O O Hf O Hf O Hf O O O O O O Hf O O O O Hf Hf Hf O Hf O O Hf O O O Hf O Hf O O O Hf Hf O O Hf O Hf O O O Hf O Hf O O Be O Be O Ti O O Be O O Be O O Ti Be O Be", "tags": "001010101101101100101000000111100101010101101000101000101111001110101011212122221212212111121121211212122211222212112122112122122122112111121211111111111111111111", "positions_angstrom": [[5.346, 7.885, 5.578], [6.791, 5.822, 5.979], [5.163, 6.558, 12.17], [0.037, 2.566, 6.794], [4.353, 3.92, 12.284], [3.437, 4.273, 8.213], [6.406, 2.576, 11.622], [1.665, 0.792, 5.826], [3.894, 6.962, 11.19], [6.575, 0.144, 10.452], [1.586, 2.216, 6.588], [7.436, 4.596, 10.13], [9.085, 10.121, 9.909], [2.336, 8.826, 7.324], [7.876, 0.662, 9.598], [1.546, 3.326, 9.909], [7.77, 0.373, 6.427], [4.191, 5.452, 5.954], [1.346, 9.066, 16.836], [1.474, 7.513, 7.801], [4.326, 1.218, 12.405], [8.383, 5.905, 6.248], [7.542, 0.557, 8.022], [5.347, 9.317, 7.774], [9.937, 8.491, 6.038], [5.214, 8.133, 8.889], [2.143, 9.734, 5.963], [9.47, 3.563, 11.605], [7.301, 4.576, 12.626], [3.964, 7.933, 9.896], [-0.042, 0.577, 12.572], [5.153, 6.782, 7.974], [8.458, 3.424, 8.114], [1.382, 3.718, 12.415], [2.932, 2.97, 9.028], [2.982, 7.826, 12.28], [5.375, 6.476, 6.377], [7.977, 8.856, 11.94], [8.534, 5.994, 7.873], [0.027, 9.514, 12.081], [9.028, 3.075, 6.616], [5.508, 9.342, 12.433], [10.002, 5.153, 9.64], [8.937, 9.77, 6.128], [9.568, 7.633, 10.345], [9.098, 7.178, 5.502], [3.725, 9.862, 5.522], [1.899, 6.135, 7.021], [8.256, 2.092, 10.155], [8.52, 4.809, 8.984], [6.6, 9.223, 11.212], [2.922, 4.879, 6.782], [5.168, 9.394, 6.146], [10.449, 7.977, 7.493], [8.384, 4.642, 13.829], [0.84, 8.941, 5.259], [6.411, 8.166, 9.982], [0.475, 1.434, 11.291], [8.898, 0.882, 12.918], [0.522, 3.034, 11.171], [6.382, 10.398, 5.713], [2.355, 1.893, 7.974], [9.348, 9.029, 11.077], [4.089, 2.471, 10.067], [4.923, 0.095, 13.397], [8.192, 1.866, 5.919], [4.804, 2.527, 11.549], [2.261, 3.598, 5.99], [1.404, 7.095, 9.369], [8.988, 4.465, 5.764], [0.177, 6.486, 10.263], [7.815, 3.349, 11.165], [3.735, 2.35, 22.035], [9.891, 5.276, 13.882], [2.446, 4.103, 22.405], [7.866, 9.435, 18.35], [1.07, 4.102, 20.935], [-0.052, 9.352, 20.638], [7.727, 5.845, 20.444], [7.722, 9.347, 20.444], [8.719, 5.947, 17.638], [3.732, 9.35, 22.036], [7.067, 1.947, 16.523], [5.201, 5.851, 20.637], [4.886, 7.6, 22.456], [4.141, 1.885, 17.739], [2.474, 9.35, 20.452], [7.997, 1.336, 14.62], [1.39, 1.665, 16.544], [2.36, 2.438, 18.187], [1.507, 0.545, 18.767], [7.692, 7.599, 22.396], [6.648, 9.444, 16.789], [6.0, 5.925, 16.93], [1.069, 7.603, 20.937], [1.328, 4.091, 18.865], [2.441, 0.6, 22.406], [2.62, 9.139, 18.357], [3.664, 7.34, 18.27], [3.738, 5.85, 22.033], [6.037, 7.582, 15.006], [6.321, 4.102, 20.93], [6.005, 0.715, 14.461], [10.132, 7.603, 22.46], [4.888, 4.101, 22.457], [2.444, 7.603, 22.408], [0.929, 1.006, 13.796], [3.186, 4.505, 17.174], [8.98, 9.35, 22.028], [2.478, 5.854, 20.451], [-0.05, 2.352, 20.639], [5.196, 9.352, 20.64], [6.492, 0.645, 18.749], [8.982, 2.351, 22.028], [4.381, 7.75, 13.907], [9.8, 4.942, 16.161], [4.884, 0.601, 22.459], [5.493, 0.712, 16.914], [7.69, 0.603, 22.393], [10.131, 0.601, 22.457], [3.349, 4.88, 15.202], [8.666, 3.173, 14.482], [7.693, 4.103, 22.406], [6.592, 7.684, 18.75], [6.314, 0.602, 20.927], [7.724, 2.359, 20.444], [0.049, 0.108, 17.085], [-0.047, 5.853, 20.644], [10.135, 4.1, 22.459], [1.173, 7.652, 18.874], [1.067, 0.602, 20.935], [8.982, 5.849, 22.03], [9.092, 0.659, 18.418], [0.69, 6.301, 16.878], [6.316, 7.602, 20.927], [3.3, 2.865, 14.751], [5.242, 7.826, 16.923], [2.346, 5.578, 13.518], [9.534, 8.716, 17.607], [2.476, 2.348, 20.453], [2.181, 5.857, 18.262], [5.198, 2.352, 20.639], [7.98, 2.413, 18.252], [4.178, 9.654, 17.258], [0.616, 6.231, 11.814], [0.67, 5.084, 13.016], [9.397, 3.373, 17.316], [5.554, 5.02, 12.832], [6.778, 4.032, 18.808], [1.597, 2.408, 14.82], [1.066, 4.047, 15.392], [3.947, 9.681, 14.294], [6.36, 5.964, 15.322], [5.224, 5.175, 14.408], [9.299, 0.368, 15.638], [0.347, 7.825, 17.438], [3.608, 6.997, 15.598], [2.96, 5.662, 11.072], [7.189, 5.809, 18.369], [2.867, 4.53, 12.194], [7.852, 5.458, 15.141], [2.032, 6.592, 12.309]]}, "run_times": ["melt and quench of 2 cells with the learned potential PET-MAD, 64 runs (162 atoms): 3,351 to 7,059 s each on 4 vCPUs (AMD EPYC).", "r²SCAN relaxation, 128 runs (162 atoms): 124 to 1,234 s each on 16 vCPUs (AMD EPYC, Intel Xeon).", "HSE06 single point, 4 runs (162 atoms): 381 to 1,154 s each on 16 vCPUs (AMD EPYC, Intel Xeon)."]}